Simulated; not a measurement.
{"formula": "LiMnFeF6", "space_group": "P321", "property": "barrier to an ion's migration", "of": {"ion": "Li", "charge": 1, "mechanism": "vacancy", "path": "the easiest"}, "method": {"name": "r²SCAN+U (U = 1.7 eV on Mn and 2.5 eV on Fe) in a supercell, on paths from nudged elastic bands in the learned potential PET-OMat", "program": "The DFT code, with UPET 0.3.1 and ASE 3.30 for the paths", "known_error": "For vacancies of singly charged cations in eleven crystals in our tests, plain r²SCAN missed measured barriers by 0.1 eV on average, and at worst by 0.3 eV; none of those tests was on a magnet."}, "notes": ["The barrier is the least energy, above the lowest form of one isolated vacancy, at which the hops that were found join into an endless path. The energy to make the vacancy, its binding to other defects, and zero-point motion are left out.", "The supercell has 54 atoms and repeats every 8.7 Å, with the crystal's lattice held. The vacancy is made by removing Li⁺, against a uniform background charge, so no polaron goes with it.", "The potential's own figures and the size corrections come from structures that the learned potential PET-OMat relaxed and DFT didn't. The potential was trained on PBE, and has no notion of charge.", "Each energy has its own size correction, for the strain between the defect and its periodic copies, which the potential finds in a cell of 324 atoms. By a sum over point charges, the charge's interaction with its copies makes the barrier too high by about 0.6 eV divided by the static permittivity, which wasn't calculated.", "To the potential this lattice is squeezed, with a mean pressure of 3.6 GPa, which can shift its own values. PET-OMat learned the oxides and fluorides of Fe and Mn with a Hubbard U. PET-OMat takes no spins as input, and learned mostly from parallel ones.", "The search follows a limited number of forms and hops, and can miss a lower path.", "Fixed settings of the search for hops, unless a run says otherwise: BFGS relaxes the defect's forms to 0.015 eV/Å or for 150 steps, whichever comes first. Each hop is first relaxed halfway along, in up to 5 of the roomiest ways past the atoms in between. Only hops that may bear on a barrier, and a few more, get a band, by one of those ways. Another way gets one only if its middle lies below that band's top, so a lower way can be missed. A band starts with 5 to 9 images between its ends, and has springs of 1 eV/Å² and the improved tangent. FIRE moves it to 0.3 eV/Å or for 25 steps, and then, with its top image climbing and looser limits for the others, to 0.04 eV/Å or for 80 steps. A band that passes a resting place is split there. A top image that hasn't settled is then moved on its own, by BFGS. A hop is given up if its ends relax to other places, if over 0.12 eV/Å is left on its top image, or if an atom jumps over 2.2 Å between images. In a larger cell BFGS relaxes each form and saddle to 0.01 eV/Å or for 110 steps, with a saddle kept from moving along its unstable mode, or along its band if none is found. It counts as lost there if its fastest atom's distance to one of its 4 nearest neighbours changes by over 0.3 Å. Any band still running 120 minutes into the search is stopped, and so is any relaxation at 180 minutes.", "Fixed settings of the denser bands in PET-OMat: up to 12 hops that still have no saddle, and may decide the easiest path or the barrier that was asked for, get such bands from two starts, and keep the lower. Those have 7 to 35 images between their ends, whatever number the run has set, and springs of 5 eV/Å². FIRE moves them whole for up to 250 steps, and only then do their top images climb, by BFGS. They are given up 220 minutes into the search, and in this potential the search's other two limits on time are 180 minutes longer than usual.", "Fixed settings of DFT's correction of a hop: it takes up to 10 quasi-Newton steps, which start from the potential's force constants and move no atom over 0.2 Å. They end once the next is predicted to change the energy by under 0.02 eV, or 0.06 after the last that is allowed, and that change is added. A saddle whose first forces reach 0.15 eV/Å (rms) is also tested by a step off it, if any step is left.", "The remaining notes are on the crystal's structure and ground state.", "In our tests on five chlorides and bromides, the gap in r²SCAN with a U was up to 1.5 eV too narrow. We have tested no fluoride, whose gap may be several eV too narrow.", "r²SCAN+U can choose the wrong magnetic order, or give one to a crystal that really has none."], "caution": "The crystal's structure or ground state is in some doubt; see the notes after the results.", "structure": {"cell": {"a": 8.715, "c": 4.721}, "sites": [["Li", "3e", 0.2959, 0, 0], ["Mn", "3f", 0.6367, 0, 0.5], ["Fe", "1b", 0, 0, 0.5], ["Fe", "2d", "1/3", "2/3", 0.9997], ["F", "6g", 0.0993, 0.8849, 0.7271], ["F", "6g", 0.1213, 0.5415, 0.7697], ["F", "6g", 0.2213, 0.7689, 0.2265]], "relaxed_in": "r²SCAN+U (U = 1.7 eV on Mn and 2.5 eV on Fe)", "starting_structure": "a calculated one from the Materials Project"}, "values": {"barrier_eV": 0.5, "path_crosses_the_crystal": "along c", "hops_calculated_in_DFT": [{"between": "two Li sites", "length_Å": 4.72, "direction": "along c", "saddle_above_the_lowest_form_eV": 0.5}], "neighbours_of_the_moving_ion": {"at_the_limiting_saddle": "3 F at 1.79 to 1.82 Å", "nearest_other_atom_there": "F at 2.38 Å", "nearest_F_there_had_they_not_moved": "1.68 to 1.78 Å", "nearest_F_when_it_is_on_its_lattice_site": "6 at 1.97 to 2.15 Å"}, "size_correction_in_the_barrier_eV": -0.04, "by_the_learned_potential_alone": {"barrier_eV": 0.54, "energies_along_the_limiting_hop_without_size_correction_eV": [0.0, 0.16, 0.45, 0.58, 0.45, 0.37, 0.46, 0.57, 0.44, 0.16, 0.0], "limiting_hop_bows_by_Å": 0.4}}, "ground_state": {"method": "r²SCAN+U", "program": "dft", "energy_above_hull_meV_per_atom": 12, "magnetic_order": "ferrimagnetic"}, "notes_on_the_results": {"notes": ["In the potential, and before any correction for the cell's size, the limiting hop has a resting place on the way, 0.21 eV below the saddle.", "The supercell's net moment is 0.0 μB with the vacancy at rest, and 0.0 at the saddle. Each was started from one pattern of spins, and other states of the spins or orbitals, which weren't searched, could shift the barrier.", "On the potential's vacancy and saddle, r²SCAN+U found forces of 0.11 eV/Å (rms). Relaxing them in r²SCAN+U moved atoms by up to 0.04 Å. That took 1 step for the vacancy and 1 step for the saddle.", "Of 3 candidate hops, the potential has a finished band for each. With no correction for the cell's size, it has the limiting hop's top at 0.58 eV. The lowest hops that this calculation left to the potential are one of 4.47 Å along ⟨1 −1 0⟩, with its top at 0.89 eV; one of 5.34 Å in the ab plane, at 1.61 eV.", "Joining hops into one network in all three directions takes 1.57 eV, by a calculation that rests partly on structures which only the potential relaxed.", "In the supercell the potential has 0.58 eV for the saddle that limits its own easiest path, and on the same structures, with no atom moved, a second potential, MACE-MPA-0, has 0.64 eV.", "The remaining notes are on the crystal's structure and ground state.", "The crystal lies 12 meV per atom above another structure of this formula, one from the Materials Project in space group P321 too but with its atoms arranged differently."]}, "run_times": {"this_property": ["The learned potential PET-OMat, relaxations and nudged elastic bands for a vacancy's hops, then single points of the smaller cell in MACE-MPA-0 (53 atoms, at least 3 paths, minima and saddles relaxed again with 323 atoms): 3.3 min on 16 vCPUs (Intel Xeon).", "The learned potential PET-OMat, finite-difference Hessian to precondition DFT's steps, 2 runs (53 atoms): 28 to 30 s each on 4 vCPUs.", "r²SCAN+U single point, 4 runs (53 atoms, 1 k-point, spin-polarised, charged cell): 28 to 30 s each on 4 vCPUs (Intel Xeon), summing to 1.9 min.", "Together these used 64 vCPU-minutes."]}}